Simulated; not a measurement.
{"formula": "BaSrSi4O4N4", "space_group": "P1", "property": "elastic stiffness", "method": {"name": "r²SCAN, from the stresses under strains of about 1% with the atoms relaxed, at 0 K", "program": "dft", "known_error": "In our tests of r²SCAN on semiconductors and insulators without moments, the bulk modulus was typically 6% from the measured one (167 crystals), and the shear modulus 4%, mostly too high (57)."}, "notes": ["The constants are the independent ones, in Voigt's notation, with x along a and y in the plane of a and b.", "The first three moduli are a polycrystal's, as Hill's means of Reuss's and Voigt's bounds, and they give the sound speeds and the Debye temperature. The hydrostatic bulk modulus is a single crystal's, in the limit of zero pressure. The minimum conductivity is Cahill's estimate of what vibrations alone would carry in the same solid fully disordered, at high temperature, and isn't the crystal's.", "An elastically stable crystal can still have unstable vibrations.", "The remaining notes are on the crystal's structure and ground state.", "The gap in r²SCAN is typically 20 to 30% too narrow, by our tests."], "caution": "Some of these results are doubtful; see the notes after them.", "structure": {"cell": {"a": 7.283, "b": 7.281, "c": 7.294, "alpha": 80.98, "beta": 81.03, "gamma": 82.16}, "sites": [["Ba", "1a", 0, 0, 0], ["Ba", "1a", 0.0081, 0.526, 0.8889], ["Sr", "1a", 0.4782, 0.4914, 1.0126], ["Sr", "1a", 0.5345, 1.0339, 0.8734], ["Si", "1a", 0.0693, 0.6303, 0.3527], ["Si", "1a", 0.1617, 0.2331, 0.3441], ["Si", "1a", 0.2897, 0.8587, 0.5498], ["Si", "1a", 0.3885, 0.4518, 0.5448], ["Si", "1a", 0.5637, 1.132, 0.3441], ["Si", "1a", 0.66, 0.7304, 0.3351], ["Si", "1a", 0.7842, 0.3558, 0.5467], ["Si", "1a", 0.8862, 0.9523, 0.5334], ["O", "1a", 0.1688, 0.6596, 0.139], ["O", "1a", 0.1863, 0.2227, 0.1225], ["O", "1a", 0.3134, 0.8455, 0.7685], ["O", "1a", 0.3607, 0.3574, 0.7606], ["O", "1a", 0.6469, 0.1699, 0.1257], ["O", "1a", 0.6762, 0.7088, 0.1154], ["O", "1a", 0.7935, 0.3254, 0.7691], ["O", "1a", 0.8452, 0.8632, 0.7496], ["N", "1a", -0.0079, 0.4109, 0.4105], ["N", "1a", 0.1082, 1.0255, 0.4835], ["N", "1a", 0.2238, 0.6466, 0.5089], ["N", "1a", 0.371, 0.2941, 0.3934], ["N", "1a", 0.4919, 0.91, 0.4003], ["N", "1a", 0.6081, 0.5276, 0.4828], ["N", "1a", 0.7266, 0.1476, 0.4898], ["N", "1a", 0.8725, 0.7932, 0.3818]], "relaxed_in": "r²SCAN", "starting_structure": "a calculated one from the Materials Project"}, "values": {"bulk_modulus_GPa": 102, "shear_modulus_GPa": 52.6, "young_modulus_GPa": 134, "poisson_ratio": 0.28, "elastically_stable": true, "elastic_constants_GPa": {"C11": 255, "C12": 41.1, "C13": 60.2, "C22": 255, "C23": 50.3, "C33": 185, "C44": 27.0, "C55": 34.9, "C66": 82.7, "C14": 25.1, "C15": 24.9, "C16": -10.7, "C24": 20.5, "C25": 26.7, "C26": -2.7, "C34": 10.3, "C35": 10.7, "C36": 24.0, "C45": 12.0, "C46": 10.3, "C56": 11.0}, "density_g_per_cm3": 4.05, "hydrostatic_bulk_modulus_GPa": 92.3, "bulk_modulus_bounds_GPa": [92.3, 111], "shear_modulus_bounds_GPa": [39.9, 65.2], "universal_anisotropy_index": 3.4, "bulk_over_shear_modulus": 1.93, "young_moduli_along_x_y_z_GPa": [202, 216, 156], "linear_compressibilities_along_x_y_z_per_TPa": [3.5, 3.56, 3.77], "longitudinal_sound_speed_km_per_s": 6.51, "transverse_sound_speed_km_per_s": 3.6, "mean_sound_speed_km_per_s": 4.01, "debye_temperature_K": 503, "minimum_lattice_thermal_conductivity_W_per_m_K": 1.4}, "ground_state": {"method": "r²SCAN", "program": "dft", "energy_above_hull_meV_per_atom": 2, "magnetic_order": "none"}, "notes_on_the_results": {"notes": ["The crystal is so anisotropic that its polycrystal's shear modulus, and what follows from that, is only a rough guide.", "The remaining notes are on the crystal's structure and ground state.", "The crystal's relaxation moved far from the starting structure."]}, "run_times": {"this_property": ["r²SCAN relaxation in a fixed cell for the elastic constants, 13 runs (28 atoms, 54 k-points): from 22 s (3 steps) to 58 s (5 steps) on 16 vCPUs, summing to 8.1 min."]}}